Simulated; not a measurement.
{"formula": "BaSrZn2Ge2", "space_group": "P-3m1", "property": "plasma frequency and Fermi velocity", "method": {"name": "r²SCAN", "program": "The DFT code and BoltzTraP2 26.3.1", "known_error": "In our tests on 28 metals, its plasma frequencies missed the measured ones by 13% in the median and were mostly too high, most of all in the magnets Fe and FeSn, at 1.7 and 2.6 times the measured."}, "notes": ["BoltzTraP2 interpolated the bands from 1103 irreducible k-points. The sums over the Fermi surface are at 300 K, without spin–orbit coupling. The plasma frequency is Drude's, unscreened. All electrons are taken to have one mean free path λ, which isn't calculated. Correlations that make electrons heavier are left out."], "structure": {"cell": {"a": 4.38, "c": 9.38}, "sites": [["Ba", "1a", 0, 0, 0], ["Sr", "1b", 0, 0, 0.5], ["Zn", "2d", "1/3", "2/3", 0.2637], ["Ge", "2d", "1/3", "2/3", 0.7394]], "relaxed_in": "r²SCAN", "starting_structure": "a calculated one from the Open Quantum Materials Database"}, "values": {"plasma_frequency_eV": 1.73, "rms_fermi_velocity_1e5_m_per_s": 4.12, "resistivity_times_mean_free_path_1e-16_ohm_m2": 76.7, "lowest_plasma_frequency_eV": 0.9, "highest_plasma_frequency_eV": 2.02, "resistivity_times_mean_free_path_along_best_axis_1e-16_ohm_m2": 59.4, "resistivity_times_mean_free_path_along_worst_axis_1e-16_ohm_m2": 183}, "ground_state": {"method": "r²SCAN", "program": "dft", "energy_above_hull_meV_per_atom": 0, "magnetic_order": "none"}, "notes_on_the_results": {"notes": ["The plasma frequency is 2.02 eV in the ab plane and 0.90 along c, with a root mean square of 1.73. On their own k-mesh, these sums have 0.17 states per eV and atom at the Fermi level.", "The resistivity times λ is 59.4 × 10⁻¹⁶ Ω m² in the ab plane and 183 along c, with a harmonic mean of 76.7."]}, "run_times": {"this_property": ["r²SCAN single point with band energies, 2 runs (6 atoms, 405 k-points): 15 s (bands at 60 k-points) and 16 s (bands at 165 k-points) on 4 vCPUs (AMD EPYC).", "r²SCAN single point with band energies, 5 runs (6 atoms, 405 k-points): from 8 s (bands at 320 k-points) to 15 s (bands at 1,103 k-points) on 16 vCPUs (AMD EPYC), summing to 52 s.", "BoltzTraP2, band interpolation and Boltzmann transport, 4 runs (6 atoms, 6 bands): from 3 s (60 irreducible k-points) to 11 s (1,103 irreducible k-points) on 4 vCPUs (AMD EPYC), summing to 21 s.", "Together these used 17 vCPU-minutes."]}}